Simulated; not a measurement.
{"formula": "BaRu4Sb12", "space_group": "Im-3", "property": "phonon-limited electrical resistivity", "method": {"name": "An attempt at harmonic phonons and their coupling to the electrons by linear response in PBEsol, with spin–orbit coupling, and then at the Boltzmann equation, whose result our own script scales to the converged plasma energy", "program": "dft"}, "notes": ["The second relaxation has no spin–orbit coupling.", "It's in PBEsol since we don't run r²SCAN's linear response with spin–orbit coupling."], "caution": "Some of these results are doubtful; see the notes after them.", "values": {"resistivity_300K_microohm_cm": null}, "structure": {"cell": {"a": 9.378}, "sites": [["Ba", "2a", 0, 0, 0], ["Ru", "8c", 0.25, 0.25, 0.25], ["Sb", "24g", 0, 0.1596, 0.3444]], "relaxed_in": "r²SCAN", "starting_structure": "a calculated one from the Materials Project"}, "ground_state": {"method": "r²SCAN", "program": "dft", "energy_above_hull_meV_per_atom": 0, "magnetic_order": "none"}, "notes_on_the_results": {"notes": ["No value is given. It is a semimetal or a poor metal, with a plasma energy of 1.4 eV in PBEsol, whose few carriers depend too much on the functional and the mesh.", "The run's numbers follow all the same. They may be far off.", "The DFT code relaxed the crystal again in PBEsol, where its volume is 2.3% smaller. Linear response gave its harmonic phonons and their coupling to the electrons, with spin–orbit coupling, on a mesh that stands for a supercell 16 Å wide. The electrons' smearing of 0.4 eV, with which the phonons were calculated, can hide a weak charge-density wave. For the sums over the Fermi surface, the phonons and their coupling were interpolated onto a much denser mesh.", "By the Boltzmann equation, phonons give a perfect crystal 133 μΩ cm at 300 K.", "Carriers, in PBEsol: a plasma energy of 1.43 eV, 0.31 states per eV per atom at the Fermi level, and a root mean square speed of 0.25 × 10⁶ m/s. The density of states is averaged over much less than 0.1 eV, and a mean over that range differs from it.", "Scattering: λ = 0.25, and λ_tr = 0.27 with each collision counted by how much it turns the current. Half of λ_tr comes from phonons under 16.5 meV. The lifetime, by Drude's formula, is 18.2 fs.", "In μΩ cm, the resistivity is 1207 λ_tr over the square of the plasma energy in eV, times 0.96 for how fully 300 K excites the phonons, and times 0.87 for the rest: the current favours the states that scatter least, and the bands change within kT of the Fermi level. With only the temperature and the phonons' excitation changed, as in Ziman's formula, it rises by 0.358% per K at 300 K, and falls to 21.7 μΩ cm at 77 K, where that formula errs high. Half of the resistivity at 77 K comes from phonons under 15.4 meV.", "The mean free path, weighted by the current, is 5.72 nm. A square wire 8 nm wide along an edge of the cubic cell would have 205 μΩ cm, if its walls scatter every electron diffusely. Wires in other directions may differ: in our two tests on cubic metals, they gave up to 7% more in NiAl, and about twice as much in ReO₃.", "By Drude's formula, the resistivity is scaled from the plasma energy on the Fermi surface's mesh to the converged one. The mean free path isn't scaled, and its change with the mesh isn't given. With an eighth of the points on the mesh for the Fermi surface, the resistivity comes out within 1%, and the wire's differs by 1%. The density of states on the mesh for the Fermi surface is 9% above the converged one, so λ is probably about as much too high. The figure that is given for the states at the Fermi level is the converged one, and not the mesh's. The phonons' own mesh wasn't refined.", "The remaining notes are on the crystal's structure and ground state.", "The ground state's Fermi level lies about 1.1 eV below a gap of about 0.5 eV, with 2 holes between them for every 17 atoms."], "on_the_method": {"known_error": "In our tests on 16 heavy metals it gave 0.6 to 1.3 times the measured resistivities, and typically 0.85 times. Those runs had passed the checks that this one failed."}}, "run_times": {"this_property": ["PBEsol single point, 2 runs (17 atoms): 9 s (3×3×3 k-mesh) and 25 s (6×6×6 k-mesh) on 4 vCPUs (Intel Xeon).", "PBEsol relaxation (17 atoms, 5×5×5 k-mesh, 5 steps): 11 s on 16 vCPUs (Intel Xeon).", "PBEsol+SOC DFPT electron–phonon coupling with its ground state, Boltzmann resistivity and Eliashberg equations (17 atoms, 4×4×4 k-mesh, 2×2×2 q-mesh, 10×10×10 fine k- and q-mesh): 55 min on 60 vCPUs (Intel Xeon).", "Together these used 55 vCPU-hours."]}}